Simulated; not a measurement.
{"formula": "AgPd2F11", "space_group": "Ibam", "property": "refractive index and optical absorption", "method": {"name": "r²SCAN+rVV10 by independent particles, moved to HSE06's gap, without excitons, local fields, phonons or spin–orbit coupling", "program": "dft", "known_error": "In our tests on 54 crystals with direct gaps over 1.2 eV, it missed the refractive index measured below the gap by 3% on average, while Abbe numbers were about a quarter too high, and absorption near the edge was often only half the measured."}, "notes": ["The onsets share the error of HSE06's gap. We have no test on such crystals, and in our tests on nine compounds of Pd, Pt or Ir without moments, none an oxide, fluoride or chloride, HSE06 missed the measured gap by 0.3 eV on average, either way.", "Coordinates of k are in the reciprocal axes of the conventional cell."], "caution": "Some of these results are doubtful; see the notes after them.", "values": {"refractive_index_at_long_wavelengths": 2.75, "electronic_permittivity": 7.76, "refractive_index_at_589_nm": 1.33, "refractive_index_at_589_nm_by_polarisation": {"along a": 1.96, "along b": 1.72, "along c": 0.3}, "birefringence_at_long_wavelengths": 1.068, "birefringence_at_589_nm": 1.659, "abbe_number": null, "onset_of_direct_absorption_at_1_per_μm_eV": 0.99, "onset_above_band_gap_eV": 0.01, "onset_of_direct_absorption_at_10_per_μm_eV": 1.09, "direct_absorption_at_589_nm_per_μm": 2.9, "efficiency_of_an_ideal_solar_cell_0.5_μm_thick_by_direct_absorption_percent": 29.2}, "structure": {"cell": {"a": 7.914, "b": 10.209, "c": 10.497}, "sites": [["Ag", "4a", 0, 0, 0.25], ["Pd", "8j", 0.2226, 0.4102, 0], ["F", "4d", 0.5, 0, 0], ["F", "8j", 0.0683, 0.8312, 0], ["F", "16k", 0.1475, 0.3036, 0.131], ["F", "16k", 0.1943, 0.0316, 0.1289]], "relaxed_in": "r²SCAN+rVV10", "starting_structure": "a calculated one from the Alexandria database"}, "ground_state": {"method": "r²SCAN+rVV10", "program": "dft", "energy_above_hull_meV_per_atom": 71, "magnetic_order": "none"}, "notes_on_the_results": {"notes": ["Every transition is moved up by 0.73 eV, which makes the least direct gap 0.99 eV, as in HSE06. That is also its band gap.", "The transition across r²SCAN+rVV10's least direct gap, at a point near k = (0, 0.09, 0), is weak: its Kane energy 2|p|²/m is 0.02 eV, as a mean over polarisations (0.01 along a, 0.00 along b and 0.05 along c). Several states lie at each end, and the Kane energy is summed over those at one end. No transition at that point up to 3.0 eV higher has a mean Kane energy of 1 eV. But absorption is strong just above that gap, so the transition across the least direct gap doesn't describe the edge.", "The polarisations' onsets lie close together: their spread, from where one reaches 1 per μm to where all do, is 0.06 eV.", "Up to 8 eV, the mean ε₂, smoothed by 0.1 eV, has 6 peaks, of which the lowest in energy and the most prominent are 18 at 1.3 eV, 3.0 at 2.8 eV, 5.1 at 5.5 eV and 6.6 at 6.3 eV.", "Light of 589 nm lies above the direct gap, so the index there is the real part of a complex one, which we haven't tested and which can change fast with the wavelength. The mean index rises by 0.9154 from 656 to 486 nm, for an Abbe number of 0.4, which doesn't count, since the crystal absorbs at or near those wavelengths.", "The mean indices, the absorption, its onsets and the efficiency are from n and k averaged over the three principal polarisations, whose permittivities are the eigenvalues of the complex tensor. The electronic permittivity is the mean of those eigenvalues in the static limit, and so needn't be the mean index squared. At 589 nm the three polarisations have indices of 0.30, 1.72 and 1.96, and coefficients 4πk/λ of 5.1, 0.36 and 3.2 per μm. Where the polarisations differ much, a real film or powder can be far from their mean, depending on its grains' size and orientation. Strong transitions at lower photon energies push at least one polarisation's ε₁ near or below zero there. Local fields and those transitions' lifetimes would move and weaken that resonance, so the values at this wavelength are only rough.", "Sunlight (AM1.5G) offers 49.0 mA/cm² above the band gap of 0.99 eV, of which a film 500 nm thick on a mirror, with no reflection at its front, absorbs 45.7. With only the radiative loss of a perfect absorber with that gap, a film's efficiency would be 29.2%. That is as uncertain as the absorption near the edge.", "At photon energies where a polarisation has a negative ε₁ and an ε₂ under 0.05, it reflects light and hardly absorbs it, so its k counts as zero in the absorption, the onsets and the efficiency. That holds for a uniform film, and for these smeared lines, which have no far tails. Lines with tails could absorb much of that light, and so could a film of very fine grains, unless all three ε₁ are negative. Counting that k would raise the efficiency from 29.2 to 31.0%.", "The shift exceeds the gap that it corrects, so the strength of the absorption near the edge is uncertain. Local fields would lower the index and the absorption most for light polarised perpendicular to its layers. In our tests on four layered semiconductors, that index less the one within the layers was 0.2 to 0.6 too high, so a large birefringence may be half the real one, and a small one many times too small or of the wrong sign.", "The remaining notes are on the crystal's structure and ground state.", "In r²SCAN+rVV10, a gap as narrow as this crystal's is often half the real one, or less."]}, "run_times": {"this_property": ["HSE06 single point with band energies, 2 runs (28 atoms, 45 k-points): 53 s (bands at 7 k-points) and 59 s (bands at 6 k-points) on 16 vCPUs (AMD EPYC).", "HSE06 single point (28 atoms, 45 k-points): 44 s on 16 vCPUs (AMD EPYC).", "r²SCAN+rVV10 single point with independent-particle optics (28 atoms, 96 k-points, 48-point k-mesh for the optics, 241 bands, k·p interpolation between the k-points): 36 s on 16 vCPUs (AMD EPYC).", "r²SCAN+rVV10 single point with independent-particle optics (28 atoms, 96 k-points, 1 k-point for the optics, 53 empty bands): 28 s on 16 vCPUs (AMD EPYC).", "Together these used 59 vCPU-minutes."]}}